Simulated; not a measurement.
{"formula": "La2RuIr3As4", "space_group": "P-4m2", "property": "orbital make-up of the electronic states", "method": {"name": "r²SCAN, with Löwdin's projections of the states", "program": "our DFT code", "known_error": "In our tests on 61 crystals, our DFT code and VASP agreed within 0.05 eV on a centre and 1 point on a share nine times in ten, but another choice of orbitals often changes a share by 10 to 60% of itself, and typically moves a centre by 0.1 eV, or by 0.3 for an early metal's d and 0.7 for a metal's p."}, "notes": ["Our DFT code projects the states on free atoms' orbitals, made orthogonal by Löwdin's method, and our own script averages over energy, so counts and shares are approximate.", "A shell's centre is the mean energy of the middle 80% of its filled states, over all its element's atoms, and its marks are the means around their 10% and 90% points. Its count includes its share of the bonds, so a formally empty shell has one too.", "Energies are from the Fermi level, and states are counted down to −12 eV, or −17 for La 5d, As 4s and As 4p. A shell may have gaps between its marks, so its centre is a mean and needn't be a level. Weight in a distant band can pull a mark far out, and the centre too.", "Densities of states are of both spins, and are converged to about 5%, except beside narrow peaks and in dips. Those at the Fermi level are averaged over about 0.1 eV, so beside a steep edge they take in its tail.", "The rest of the states lies in shells that aren't named, such as most elements' outer s, or in no orbital, as between the atoms. Most metals' empty p shells aren't projected on, so their neighbours' counts and shares take in part of that weight.", "The d shell of La is wide enough to take in part of the neighbours' states, so its weight in the filled states and at the Fermi level can be too high.", "The f shell of La is empty in the free atom, so its count is mixed in from other states, and its weight in the filled states and at the Fermi level depends much on the projection.", "These states are calculated without spin–orbit coupling, which would split Ir 5d."], "values": {"filled_shells": {"La 5d": {"electrons_per_atom": 2.2, "centre_eV": -2.99, "lower_mark_eV": null, "upper_mark_eV": -0.5}, "La 4f": {"electrons_per_atom": 0.2, "centre_eV": -2.03, "lower_mark_eV": -5.3, "upper_mark_eV": -0.4}, "Ru 4d": {"electrons_per_atom": 7.3, "centre_eV": -2.43, "lower_mark_eV": -5.0, "upper_mark_eV": -1.0}, "Ir 5d": {"electrons_per_atom": 7.9, "centre_eV": -3.3, "lower_mark_eV": -5.7, "upper_mark_eV": -1.4}, "As 4s": {"electrons_per_atom": 1.5, "centre_eV": -12.23, "lower_mark_eV": -13.2, "upper_mark_eV": -6.9}, "As 4p": {"electrons_per_atom": 3.4, "centre_eV": -4.77, "lower_mark_eV": -6.9, "upper_mark_eV": -1.3}}, "states_at_the_fermi_level_per_eV_per_atom": 0.4, "mean_states_per_eV_per_atom_in_ranges_from_the_fermi_level": {"−1.5 to 0 eV": 0.56, "−0.3 to 0 eV": 0.38, "0 to 0.3 eV": 0.46, "0 to 1.5 eV": 0.45}, "shares_at_the_fermi_level_percent": {"La 5d": 25, "Ir 5d": 24, "As 4p": 21, "Ru 4d": 15, "La 4f": 4, "As 4s": 3, "the rest": 7}, "states_at_the_fermi_level_per_eV_per_atom_of_its_element": {"La 5d": 0.5, "La 4f": 0.087, "Ru 4d": 0.6, "Ir 5d": 0.31, "As 4s": 0.032, "As 4p": 0.21}}, "structure": {"cell": {"a": 4.34, "c": 9.893}, "sites": [["La", "2g", 0, 0.5, 0.2572], ["Ru", "1a", 0, 0, 0], ["Ir", "1b", 0.5, 0.5, 0], ["Ir", "2g", 0, 0.5, 0.6169], ["As", "1c", 0.5, 0.5, 0.5], ["As", "1d", 0, 0, 0.5], ["As", "2g", 0, 0.5, 0.8681]], "relaxed_in": "r²SCAN", "starting_structure": "a calculated one from the Alexandria database"}, "ground_state": {"method": "r²SCAN", "program": "our DFT code", "energy_above_hull_meV_per_atom": 1, "magnetic_order": "none"}, "notes_on_the_results": {"notes": ["Part of La 5d lies far down, among the s bands, which pull its lower mark down to −9.3 eV, so that isn't given as a value.", "Within 1.5 eV of the Fermi level the density of states, per eV and atom and averaged over about 0.1 eV, is highest (1.01) at the lower end of that range. Within 1.5 eV of the Fermi level it is lowest (0.33) at the upper end of that range."]}, "run_times": {"this_property": ["Our DFT code, r²SCAN single point with density of states (10 atoms, 256 k-points, 1,575-point k-mesh for the density of states): 33 s on 16 vCPUs (AMD EPYC)."]}}